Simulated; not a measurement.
{"material": "amorphous SiO₂/largely crystalline HfO₂ with an oxide layer of Pb", "family": "dipole layers between amorphous silica and largely crystalline hafnia", "design": {"dopant": "Pb", "codopant": null, "share": 50}, "added_cations_1e14_per_cm2": {"Pb": 7.26}, "method": "Learned potentials made this structure. NEP89 quenched the two films, and PET-MAD relaxed them, and then, with every mass set to 25 u, melted the middle of the stack at 5000 K, held it at 3200 K for 4.5 ps, cooled it to 1400 K in 9 ps and then to 100 K, and relaxed it. r²SCAN at 500 eV (PAW, Γ point, dipole correction) then relaxed it for up to 12 steps, towards 0.12 eV/Å. Atoms tagged 0 stayed where the potentials put them, and those tagged 2 moved as one body. The undoped stacks' and crystalline oxides' values were calculated beforehand in the DFT code, with the same PAW files. A threshold shift is the vacuum step of a blank, which is the same stack with a layer of HfO₂, less this stack's.", "check_against_measurements": "This method missed its check: for six elements, differences between mean shifts were 0.32 V off, where 0.25 was allowed and predicting no change gives 0.44. That supports a large change's direction, and not its size. The other quantities are unchecked. No measured shift was compared for Pb.", "limits": "There is no silicon channel, gate metal or fixed charge, and the layer was put at the interface by hand. The potentials have no explicit long-range electrostatics. PET-MAD's energies favour large dipoles more than r²SCAN's do, so it probably exaggerates differences between layers. The slab's free faces can set its gap. The melt's height is fixed by an assumed volume for each oxide, which the added thickness mostly repeats.", "note": "This is one small glass. Its step scatters from glass to glass by 0.6 to 1.2 V, depending on the layer, so only the mean of many is a prediction. A state's shares are as the DFT code divides it among the atoms, and another division would give other shares.", "zero_of_the_shifts": "The blank only adds HfO₂ to HfO₂, which should shift nothing, yet its vacuum step lies 0.26 ± 0.05 V from that of the stack with no layer, for an unknown cause. So the zero of these shifts is unsure by about that much, and those from the blank were mostly more negative than the measured ones.", "threshold_shift_of_all_cells_V": {"mean": -0.876, "standard_error": 0.071, "cells": 128, "mean_from_the_stack_with_no_layer": -0.611}, "r2SCAN": {"vacuum_step_hafnia_less_silica_eV": -0.027, "slab_gap_eV": 2.552, "highest_filled_state_shares": {"O": 0.71, "Si": 0.0, "Hf": 0.01, "Pb": 0.27}, "lowest_empty_state_shares": {"O": 0.35, "Si": 0.01, "Hf": 0.02, "Pb": 0.62}, "threshold_shift_V": -1.532, "largest_force_left_eV_per_angstrom": 0.371, "dopants": {"Pb": {"effective_coordination_number": 2.96, "oxygen_bond_angstrom": 2.269, "share_of_its_oxygens_on_Si": 0.27, "share_of_its_oxygens_on_Hf": 0.67}}, "Si_O_Si_bridges": 46, "oxygens_on_one_Si": 4, "O_O_bonds": 0}, "structure_from_the_learned_potentials": {"cell_angstrom": [10.5, 10.5, 29.0], "elements": "O O Si O O O O Si Si O O Si O O O Si O O Si Si Si O O Si O O O Si O O Si Si O O O O O Si Si O O O Si Si O O Si O O Si O O O O O O O O O Si O Si Si O O O O Si Si O O Si O Hf O Hf O Hf Hf O O Hf Hf O O O O Hf O O O O O O O Hf O Hf O Hf O Hf O O Hf O O Hf O O O Hf O Hf O O O O O Hf O O O Hf O O O O Hf Hf O Hf Hf Hf O O O Hf O O O O O Hf O Pb Pb O O O O O O Pb Pb Pb O Pb Pb Pb", "tags": "0111010001010011100100100000110011000100101011101110101000011010111101111122111211212222112221121111121221112222222211111211121212211212222112221111111111111111", "positions_angstrom": [[2.293, 9.936, 6.977], [7.799, 0.49, 9.823], [4.816, 6.406, 11.92], [2.943, 4.494, 10.948], [10.026, 10.475, 7.182], [9.014, 7.107, 11.783], [7.614, 9.796, 5.874], [3.198, 8.731, 6.383], [0.568, 2.601, 8.45], [7.659, 4.28, 12.97], [9.346, 1.275, 5.085], [3.813, 1.463, 10.725], [1.461, 1.271, 8.458], [9.196, 4.045, 5.217], [4.054, 2.398, 12.06], [6.481, 6.074, 9.58], [7.593, 9.265, 12.132], [6.15, 9.936, 8.029], [1.002, 10.329, 7.877], [8.199, 4.097, 11.477], [3.392, 6.002, 7.259], [3.493, 7.612, 7.536], [9.713, 4.679, 11.262], [0.441, 7.893, 5.583], [5.853, 1.203, 6.067], [0.282, 7.858, 7.224], [1.754, 5.787, 7.326], [6.083, 5.442, 6.525], [7.21, 7.47, 10.018], [5.132, 0.511, 10.392], [0.398, 6.431, 8.035], [9.341, 2.633, 6.006], [7.286, 4.792, 10.265], [3.654, 2.479, 9.486], [2.081, 8.043, 5.311], [0.166, 2.857, 6.908], [4.703, 9.292, 5.901], [3.012, 3.954, 9.41], [6.062, 10.117, 6.413], [10.09, 9.16, 5.001], [1.863, 7.839, 14.211], [6.029, 2.026, 8.528], [1.959, 7.669, 12.627], [9.2, 10.286, 5.777], [0.974, 9.496, 9.297], [1.436, 3.815, 9.027], [1.142, 10.156, 10.776], [9.614, 5.577, 7.439], [10.244, 0.503, 11.057], [3.4, 3.898, 12.426], [9.711, 2.358, 9.274], [6.267, 6.156, 7.968], [3.53, 7.367, 12.179], [4.55, 5.86, 6.058], [2.489, 0.57, 10.95], [10.116, 6.56, 5.071], [7.469, 5.895, 5.751], [5.995, 3.833, 6.528], [8.076, 2.392, 6.986], [6.287, 0.573, 9.203], [6.256, 7.045, 12.428], [9.087, 5.544, 5.862], [9.051, 1.391, 10.369], [3.85, 4.76, 8.229], [1.348, 8.991, 11.873], [1.021, 6.424, 12.125], [5.027, 6.124, 10.333], [10.24, 6.209, 11.165], [6.465, 2.39, 7.011], [8.322, 2.44, 11.389], [0.227, 6.552, 9.631], [7.531, 7.782, 11.593], [6.435, 7.174, 20.084], [8.246, 0.818, 19.816], [4.712, 0.562, 21.989], [8.204, 1.824, 23.568], [1.197, 10.007, 18.364], [1.193, 6.102, 19.836], [2.989, 3.389, 18.765], [6.45, 2.975, 23.997], [6.407, 4.645, 20.251], [6.502, 8.632, 18.665], [9.95, 4.41, 22.466], [1.325, 2.258, 18.306], [4.711, 5.812, 21.984], [9.957, 0.533, 23.942], [1.2, 0.567, 21.985], [4.706, 7.071, 23.565], [2.994, 1.965, 20.2], [9.933, 7.188, 20.023], [9.959, 8.225, 23.995], [8.207, 8.54, 22.182], [4.708, 8.539, 22.177], [6.457, 9.936, 20.338], [8.199, 4.656, 18.369], [4.704, 1.824, 23.568], [6.511, 1.977, 19.907], [4.7, 6.028, 19.869], [8.134, 9.945, 18.356], [6.46, 3.448, 18.432], [4.777, 10.013, 18.412], [1.201, 1.825, 23.567], [6.65, 3.33, 16.246], [1.201, 3.291, 22.175], [1.203, 7.075, 23.562], [2.964, 9.95, 20.318], [4.68, 4.71, 18.28], [10.045, 3.472, 18.498], [6.46, 0.534, 23.94], [4.704, 3.286, 22.173], [2.953, 5.782, 23.927], [9.956, 9.662, 22.469], [8.199, 5.817, 21.985], [2.952, 4.405, 22.463], [8.201, 3.29, 22.177], [1.195, 5.815, 21.982], [9.955, 1.977, 19.991], [2.993, 4.656, 20.344], [8.165, 7.442, 18.245], [9.932, 8.666, 18.529], [2.941, 7.183, 20.148], [2.954, 8.222, 23.993], [4.626, 2.19, 18.208], [4.755, 0.878, 19.9], [10.016, 4.672, 20.24], [6.454, 5.782, 23.941], [1.226, 7.504, 18.299], [6.454, 8.224, 23.999], [2.858, 8.693, 18.714], [6.459, 9.657, 22.471], [8.212, 0.567, 21.987], [1.192, 0.856, 19.854], [8.204, 6.045, 19.82], [6.452, 4.409, 22.468], [6.088, 8.605, 16.513], [9.951, 2.976, 23.995], [2.954, 0.533, 23.936], [8.205, 7.072, 23.569], [2.953, 2.974, 23.993], [4.606, 7.448, 18.324], [9.94, 9.935, 20.273], [1.206, 8.542, 22.171], [9.95, 5.783, 23.937], [2.957, 9.658, 22.468], [9.947, 8.835, 16.438], [1.138, 4.871, 15.369], [6.63, 4.968, 14.737], [4.631, 5.001, 12.786], [7.289, 10.485, 14.903], [10.145, 3.639, 16.385], [1.369, 4.761, 18.29], [2.362, 3.85, 13.619], [8.313, 2.149, 18.093], [4.914, 0.14, 16.288], [8.508, 2.033, 15.842], [4.322, 7.184, 16.137], [3.119, 8.989, 16.569], [6.709, 0.587, 12.885], [8.036, 8.432, 15.269], [1.244, 9.67, 15.436]]}, "structure_after_r2SCAN": {"cell_angstrom": [10.5, 10.5, 29.0], "elements": "O O Si O O O O Si Si O O Si O O O Si O O Si Si Si O O Si O O O Si O O Si Si O O O O O Si Si O O O Si Si O O Si O O Si O O O O O O O O O Si O Si Si O O O O Si Si O O Si O Hf O Hf O Hf Hf O O Hf Hf O O O O Hf O O O O O O O Hf O Hf O Hf O Hf O O Hf O O Hf O O O Hf O Hf O O O O O Hf O O O Hf O O O O Hf Hf O Hf Hf Hf O O O Hf O O O O O Hf O Pb Pb O O O O O O Pb Pb Pb O Pb Pb Pb", "tags": "0111010001010011100100100000110011000100101011101110101000011010111101111122111211212222112221121111121221112222222211111211121212211212222112221111111111111111", "positions_angstrom": [[2.293, 9.936, 6.977], [7.799, 0.512, 9.801], [4.898, 6.421, 11.884], [2.992, 4.488, 10.915], [10.026, 10.475, 7.182], [9.074, 7.113, 11.767], [7.614, 9.796, 5.874], [3.198, 8.731, 6.383], [0.568, 2.601, 8.45], [7.712, 4.342, 12.886], [9.346, 1.275, 5.085], [3.83, 1.471, 10.688], [1.461, 1.271, 8.458], [9.196, 4.045, 5.217], [4.159, 2.414, 11.986], [6.557, 6.075, 9.562], [7.656, 9.315, 12.031], [6.15, 9.936, 8.029], [1.002, 10.329, 7.877], [8.276, 4.121, 11.422], [3.392, 6.002, 7.259], [3.493, 7.612, 7.536], [9.798, 4.683, 11.217], [0.441, 7.893, 5.583], [5.853, 1.203, 6.067], [0.282, 7.858, 7.224], [1.754, 5.787, 7.326], [6.083, 5.442, 6.525], [7.303, 7.465, 9.97], [5.104, 0.474, 10.336], [0.398, 6.431, 8.035], [9.341, 2.633, 6.006], [7.38, 4.779, 10.181], [3.645, 2.459, 9.43], [2.081, 8.043, 5.311], [0.166, 2.857, 6.908], [4.703, 9.292, 5.901], [3.017, 3.941, 9.396], [6.062, 10.117, 6.413], [10.09, 9.16, 5.001], [2.058, 7.937, 14.116], [6.029, 2.026, 8.528], [2.062, 7.699, 12.547], [9.2, 10.286, 5.777], [0.998, 9.492, 9.278], [1.437, 3.814, 9.021], [1.164, 10.174, 10.747], [9.614, 5.577, 7.439], [10.259, 0.507, 11.014], [3.515, 3.915, 12.382], [9.699, 2.367, 9.245], [6.267, 6.156, 7.968], [3.611, 7.407, 12.048], [4.55, 5.86, 6.058], [2.487, 0.609, 10.951], [10.116, 6.56, 5.071], [7.469, 5.895, 5.751], [5.995, 3.833, 6.528], [8.076, 2.392, 6.986], [6.282, 0.571, 9.196], [6.328, 7.089, 12.379], [9.087, 5.544, 5.862], [9.065, 1.393, 10.342], [3.85, 4.76, 8.229], [1.374, 8.991, 11.81], [1.098, 6.442, 12.113], [5.113, 6.117, 10.304], [10.307, 6.22, 11.164], [6.465, 2.39, 7.011], [8.368, 2.45, 11.372], [0.266, 6.574, 9.623], [7.599, 7.815, 11.545], [7.056, 7.517, 19.576], [8.88, 1.155, 19.352], [5.347, 0.908, 21.495], [8.839, 2.17, 23.074], [1.859, 10.352, 17.849], [1.826, 6.452, 19.352], [3.613, 3.711, 18.28], [7.085, 3.321, 23.503], [7.029, 4.987, 19.785], [7.141, 8.982, 18.163], [10.585, 4.755, 21.972], [1.926, 2.605, 17.8], [5.346, 6.158, 21.49], [10.592, 0.879, 23.448], [1.836, 0.913, 21.491], [5.341, 7.417, 23.071], [3.614, 2.309, 19.713], [10.564, 7.533, 19.548], [10.594, 8.57, 23.501], [8.842, 8.886, 21.688], [5.344, 8.884, 21.683], [7.08, 10.272, 19.846], [8.768, 5.008, 17.898], [5.34, 2.17, 23.074], [7.118, 2.298, 19.452], [5.335, 6.349, 19.37], [8.757, 10.295, 17.885], [7.095, 3.745, 18.01], [5.388, 10.316, 17.947], [1.836, 2.17, 23.073], [7.276, 3.489, 15.873], [1.836, 3.637, 21.682], [1.838, 7.421, 23.068], [3.595, 10.285, 19.82], [5.327, 4.994, 17.799], [10.639, 3.814, 18.059], [7.096, 0.879, 23.446], [5.339, 3.632, 21.679], [3.588, 6.128, 23.434], [10.592, 10.007, 21.975], [8.835, 6.163, 21.491], [3.587, 4.751, 21.969], [8.836, 3.636, 21.684], [1.83, 6.161, 21.488], [10.602, 2.316, 19.549], [3.625, 4.999, 19.842], [8.81, 7.786, 17.749], [10.561, 9.013, 18.063], [3.581, 7.526, 19.644], [3.589, 8.568, 23.5], [5.228, 2.454, 17.706], [5.368, 1.188, 19.432], [10.633, 5.028, 19.745], [7.09, 6.128, 23.447], [1.846, 7.839, 17.801], [7.089, 8.569, 23.505], [3.499, 9.014, 18.213], [7.095, 10.003, 21.977], [8.847, 0.912, 21.493], [1.823, 1.196, 19.358], [8.822, 6.405, 19.339], [7.088, 4.754, 21.974], [6.742, 9.022, 16.038], [10.587, 3.322, 23.501], [3.589, 0.878, 23.442], [8.841, 7.418, 23.075], [3.588, 3.319, 23.499], [5.24, 7.741, 17.797], [10.589, 10.28, 19.773], [1.841, 8.887, 21.677], [10.586, 6.129, 23.444], [3.592, 10.003, 21.974], [10.538, 9.3, 16.017], [1.778, 5.285, 15.227], [7.539, 5.335, 14.822], [4.691, 5.042, 12.731], [7.977, 10.938, 14.497], [10.585, 4.172, 15.988], [2.008, 5.096, 17.814], [2.484, 3.793, 13.567], [8.962, 2.484, 17.681], [5.455, 0.635, 15.909], [9.238, 2.268, 15.407], [5.04, 7.581, 15.598], [3.782, 9.331, 16.074], [6.801, 0.735, 12.738], [8.687, 8.847, 14.817], [1.85, 10.022, 15.05]]}, "run_times": ["melt and quench of 2 cells with the learned potential PET-MAD, 64 runs (160 atoms): 1,930 to 5,071 s each on 4 vCPUs (AMD EPYC, Intel Xeon).", "r²SCAN relaxation, 128 runs (160 atoms): 90 to 915 s each on 16 vCPUs (AMD EPYC, Intel Xeon).", "HSE06 single point, 4 runs (160 atoms): 415 to 471 s each on 16 vCPUs (AMD EPYC)."]}